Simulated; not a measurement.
{"formula": "Y3Au4Ge4", "space_group": "Immm", "property": "electric field gradients and quadrupole couplings", "method": {"name": "r²SCAN", "program": "dft", "known_error": "These runs use's own PAW data, which differ from the ground state's."}, "notes": ["The gradients are for atoms at rest. Vzz is the tensor's principal value of largest size. A coupling is the size of eQVzz/h, for the isotope's tabulated quadrupole moment Q (Stone, IAEA, INDC(NDS)-0833, 2021). A site's number counts its element's sites in the structure's order.", "Spin–orbit coupling is left out, which can move the gradients at and beside Au. In our tests it moved some heavy elements' by next to nothing, and Bi's in Bi₂Se₃ by over half."], "caution": "Some of these results are doubtful; see the notes after them.", "structure": {"cell": {"a": 4.334, "b": 7.02, "c": 14.515}, "sites": [["Y", "2a", 0, 0, 0], ["Y", "4j", 0.5, 0, 0.3725], ["Au", "8l", 0, 0.2993, 0.3339], ["Ge", "4h", 0, 0.183, 0.5], ["Ge", "4i", 0, 0, 0.2165]], "relaxed_in": "r²SCAN", "starting_structure": "a guess, made by putting other elements into another crystal's structure, and relaxing or resizing it with learned potentials"}, "values": {"sites": {"Y1": {"Vzz_1e21_V_per_m2": 2.04, "asymmetry": 0.75}, "Y2": {"Vzz_1e21_V_per_m2": -1.89, "asymmetry": 0.07}, "Au": {"Vzz_1e21_V_per_m2": -8.77, "asymmetry": 0.87, "Vzz_axis": "at 42° to its shortest bond (to Ge)", "isotope": "197Au", "quadrupole_coupling_size_MHz": 116, "highest_NQR_line_MHz": 64.9}, "Ge1": {"Vzz_1e21_V_per_m2": -7.17, "asymmetry": 0.71, "isotope": "73Ge", "quadrupole_coupling_size_MHz": 34.0, "highest_NQR_line_MHz": 5.42}, "Ge2": {"Vzz_1e21_V_per_m2": 7.17, "asymmetry": 0.94, "isotope": "73Ge", "quadrupole_coupling_size_MHz": 34.0, "highest_NQR_line_MHz": 5.24}}}, "ground_state": {"method": "r²SCAN", "program": "dft", "energy_above_hull_meV_per_atom": 32, "magnetic_order": "none"}, "notes_on_the_results": {"notes": ["By Löwdin's projections in the DFT code, Au's d orbitals hold 9.60 electrons, and dxy + dx²−y² − (dxz + dyz)/2 − dz² is +0.03, with z along the axis of Vzz. These counts move charge from anions to cations, so they compare only between sites with like neighbours, and to about 0.03 electron. A positive imbalance makes Vzz more positive, but uneven p orbitals, which aren't counted, often outweigh it.", "The gradient at Au is less sure than the known error says. Those of linear gold(I) were 11 to 38% too small, and those of square-planar gold(III) up to 1.9 mm/s off, most of all where the measured one is near zero.", "At Y1, Y2, Ge1 and Ge2, a coarser mesh of k-points may change the gradient by up to a quarter, or by 0.04 × 10²¹ V/m² where it is small.", "Where the asymmetry is near 1, Vzz's sign and axis say little."]}, "run_times": {"this_property": ["r²SCAN single point with electric field gradients (11 atoms, 960 k-points): 1.7 min on 4 vCPUs (Intel Xeon).", "r²SCAN single point with electric field gradients on a coarser k-mesh as a check (11 atoms, 432 k-points): 54 s on 4 vCPUs (Intel Xeon).", "r²SCAN single point (11 atoms, 432 k-points): 43 s on 4 vCPUs (AMD EPYC).", "Together these used 13 vCPU-minutes."]}}